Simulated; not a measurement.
{"formula": "CaAu2Si2", "space_group": "I4/mmm", "property": "phonon-limited electrical resistivity", "method": {"name": "Harmonic phonons and their coupling to the electrons by linear response in r²SCAN, without spin–orbit coupling, and then the Boltzmann equation, whose result our own script scales to the converged plasma energy", "program": "dft", "known_error": "In our tests it gave 0.35 to 1.6 times the measured resistivities of 37 compounds, and typically 0.85 times."}, "notes": ["The mesh of phonons stands for a supercell 12 Å wide. The electrons' smearing of 0.4 eV, with which the phonons were calculated, can hide a weak charge-density wave. For the sums over the Fermi surface, the phonons and their coupling were interpolated onto a much denser mesh.", "The resistivity that is given without an axis is the inverse of the conductivity's mean over directions, the mean free path is a mean too, and the plasma energy a root mean square.", "Spin–orbit coupling is left out, which may matter with Au.", "In our tests on 20 superconductors, λ in r²SCAN was typically 1.5 times the value inferred from experiment."], "structure": {"cell": {"a": 4.329, "c": 10.056}, "sites": [["Ca", "2a", 0, 0, 0], ["Au", "4d", 0, 0.5, 0.25], ["Si", "4e", 0, 0, 0.3851]], "relaxed_in": "r²SCAN", "starting_structure": "a calculated one from the Materials Project"}, "values": {"resistivity_300K_microohm_cm": 13, "resistivity_by_axis_300K_microohm_cm": {"a": 16, "c": 10}, "resistivity_rise_300K_percent_per_K": 0.36, "resistivity_77K_microohm_cm": 2.4, "resistivity_of_8nm_wire_along_best_of_three_axes_300K_microohm_cm": 26, "current_weighted_mean_free_path_300K_nm": 11, "drude_lifetime_300K_fs": 11, "electronic_thermal_conductivity_by_wiedemann_franz_300K_W_per_m_K": 54, "plasma_energy_eV": 5.7, "plasma_energy_by_axis_eV": {"a": 5.5, "c": 6.1}, "root_mean_square_fermi_speed_1e6_m_per_s": 0.97, "states_of_both_spins_at_fermi_level_per_eV_per_atom": 0.25, "electron_phonon_coupling_lambda": 0.38, "transport_electron_phonon_coupling": 0.39, "phonon_energy_below_which_half_of_the_transport_coupling_lies_meV": 8.5, "phonon_energy_below_which_half_of_the_resistivity_at_77K_lies_meV": 7.3}, "ground_state": {"method": "r²SCAN", "program": "dft", "energy_above_hull_meV_per_atom": 0, "magnetic_order": "none"}, "notes_on_the_results": {"notes": ["In μΩ cm, the resistivity is 1207 times the transport coupling, λ_tr, over the square of the plasma energy in eV, times 0.95 for how fully 300 K excites the phonons, and times 0.98 for the rest: the current favours the states that scatter least, and the bands change within kT of the Fermi level. The rise with temperature and the value at 77 K are by Ziman's formula, which at 77 K lay 10 to 80% above the full Boltzmann equation in our tests.", "The wire is a square one along c, the best of three directions at right angles, whose walls scatter every electron diffusely. Wires in other directions may differ: in our two tests on cubic metals, they gave up to 7% more in NiAl, and about twice as much in ReO₃.", "The mean free path isn't scaled to the converged plasma energy, and its convergence with the mesh for the Fermi surface wasn't checked. With an eighth of the points on the mesh for the Fermi surface, the resistivity comes out 7% higher, and changes by up to 8% along single directions, and the wire's differs by 2%. That is usually mostly the coarser mesh's own error, and no error bar. The full mesh's density of states is within 3% of the converged one. The phonons' own mesh wasn't refined. At q = (0.5, 0, 0.5) in the reciprocal axes of the cell that is given, where a distortion would double the primitive cell, the phonons are merely interpolated, so an instability there could be missed."]}, "run_times": {"this_property": ["r²SCAN single point, 2 runs (5 atoms): 6 s (128 k-points) and 8 s (972 k-points) on 4 vCPUs (AMD EPYC).", "r²SCAN relaxation (5 atoms, 400 k-points, 5 steps): 7 s on 4 vCPUs (AMD EPYC).", "r²SCAN DFPT electron–phonon coupling with its ground state, Boltzmann resistivity and Eliashberg equations (5 atoms, 432 k-points, 16-point q-mesh, 8,192-point fine k- and q-mesh): 33 min on 16 vCPUs (AMD EPYC).", "Together these used 8.9 vCPU-hours."]}}